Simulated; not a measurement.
{"formula": "NiRh2Pt", "space_group": "P4mm", "property": "altermagnetism and spin splitting", "method": {"name": "r²SCAN", "program": "dft", "known_error": "Its classing of a given order agreed with a second analysis for all 137 antiferromagnets in our tests, so it is as sure as the calculated order and structure."}, "notes": ["The values leave out spin–orbit coupling.", "The remaining notes are on the crystal's structure and ground state.", "r²SCAN can give a metal moments that are too large, or that the real one lacks, and can choose the wrong order."], "structure": {"cell": {"a": 2.699, "c": 7.369}, "sites": [["Ni", "1a", 0, 0, 0], ["Rh", "1a", 0, 0, 0.4852], ["Rh", "1b", 0.5, 0.5, 0.2326], ["Pt", "1b", 0.5, 0.5, 0.7561]], "relaxed_in": "r²SCAN", "starting_structure": "a calculated one from the Alexandria database"}, "values": {"is_altermagnet": false, "largest_spin_moment_within_a_sphere_μB": 0.85}, "ground_state": {"method": "r²SCAN", "program": "dft", "energy_above_hull_meV_per_atom": 45, "magnetic_order": "antiferromagnetic"}, "notes_on_the_results": {"notes": ["In the calculated order, spins are parallel out to 6.04 Å, and opposed in all of the Ni–Ni pairs at 7.37 Å and in none at 7.63 Å. The real crystal's pattern can be another.", "It isn't an altermagnet, since a translation takes one spin's atoms to the other's, which makes the two spins' bands the same at every k-point. None of the orders that were searched is one."]}}